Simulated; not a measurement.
{"formula": "Zn3SeS2", "space_group": "Cc", "property": "point defect", "of": {"defect": "Se on Zn's site", "site": ["Zn", "4a", 0.0183, 0.4102, 0.0132]}, "method": {"name": "HSE06 supercell at one k-point, with the atoms held where r²SCAN left them after a search in PBEsol, and corrected for its size", "program": "VASP 6.6.1, with our DFT code for the band gap and the permittivities, and pydefect 0.10.1 for the correction", "known_error": "This sort of defect wasn't checked systematically, but donors' levels deeper than 0.1 eV were 0.3 eV from measured ones on average, and anion vacancies' 0.5 eV."}, "notes": ["Charges from +4 to −2 were calculated, in a supercell of 48 atoms whose images lie 10.3 Å apart. There, at one mean-value k-point, away from Γ, VASP relaxed 28 defect structures with PBEsol, and then, with r²SCAN, the best at each charge that the defect held. A relaxation stops, often at its first step in the second functional, once it is predicted to gain under 4 meV more in the first or 8 meV in the second, and that gain is counted. One that runs out of steps may have up to 50 meV left. The size correction (after Kumagai and Oba) uses a static permittivity of 8.9. Of three sites it is on the one that is lowest at a charge of +4, by 0.29 and 0.31 eV in PBEsol. Its other charges were started only there, and on another site its levels may differ.", "Only the nearest neighbours are listed, so longer bonds may be left out.", "The remaining notes are on the crystal's structure and ground state.", "The gap in r²SCAN is typically 20 to 30% too narrow, by our tests."], "caution": "Some of these results are doubtful; see the notes after them.", "values": {"host_band_gap_eV": 2.98, "stable_charges": [2, 1, 0, -1, -2], "transition_levels": [{"charges": "+2/+1", "above_valence_band_eV": 0.25, "below_conduction_band_eV": 2.73}, {"charges": "+1/0", "above_valence_band_eV": 0.82, "below_conduction_band_eV": 2.16}, {"charges": "0/-1", "above_valence_band_eV": 2.07, "below_conduction_band_eV": 0.91}, {"charges": "-1/-2", "above_valence_band_eV": 2.28, "below_conduction_band_eV": 0.71}]}, "structure": {"cell": {"a": 6.712, "b": 11.63, "c": 6.71, "beta": 109.46}, "sites": [["Zn", "4a", 0, 0.0828, 0], ["Zn", "4a", 0.0152, 0.2437, 0.5009], ["Zn", "4a", 0.0183, 0.4102, 0.0132], ["Se", "4a", 0.386, 0.0848, 0.1288], ["S", "4a", 0.3857, 0.2524, 0.6301], ["S", "4a", 0.3865, 0.417, 0.1297]], "relaxed_in": "r²SCAN", "starting_structure": "a calculated one from the Alexandria database"}, "ground_state": {"method": "r²SCAN", "program": "our DFT code", "energy_above_hull_meV_per_atom": 6, "magnetic_order": "none"}, "notes_on_the_results": {"notes": ["VASP then ran HSE06 on five of the defect's structures and on the perfect cell, with the atoms held. Those are the states that were stable in r²SCAN or might become so, and the hybrid hasn't tested any other charge. The valence-band top is the perfect cell's highest level, moved by r²SCAN's step from its k-point to the true top, and the gap of 3.0 eV is HSE06's by our DFT code.", "As the Fermi level rises through the gap, the defect's charge goes from +2 to +1, then 0, then −1, then −2. (+2/+1) lies 0.25 eV above the valence-band top and 2.73 eV below the conduction-band bottom. (+1/0) lies 0.82 eV above the valence-band top and 2.16 eV below the conduction-band bottom. (0/−1) lies 2.07 eV above the valence-band top and 0.91 eV below the conduction-band bottom. (−1/−2) lies 2.28 eV above the valence-band top and 0.71 eV below the conduction-band bottom.", "Counting from the valence-band top, the study from r²SCAN's energies, in the same gap, has (+2/+1) at 0.29 eV; (+1/0) at 0.90 eV; (0/−1) at 2.00 eV; (−1/−2) at 2.29 eV.", "At a charge of +2, it has 2 S at 2.49 Å and 2 Se at 2.54 Å, where Zn had 2 S at 2.33 Å and 2 Se at 2.44 Å. At a charge of +1, with one unpaired electron and 87% of the atoms' spin on two Se, it has 2 S at 2.46 Å and 2 Se at 2.51 to 2.99 Å, where Zn had 2 S at 2.33 Å and 2 Se at 2.44 Å, and lies 0.6 Å off the site. At a charge of 0, it has 1 S at 2.47 Å and 2 Se at 2.52 Å, where Zn had 2 S at 2.33 Å and 2 Se at 2.44 Å (of which 1 S is now 3.24 Å away), and lies 0.9 Å off the site. At a charge of −1, with one unpaired electron and 58% of the atoms' spin on one Se, it has 2 S at 2.33 to 2.61 Å, 1 Zn at 2.68 Å and 1 Se at 2.98 Å, where Zn had 2 S at 2.33 Å and 2 Se at 2.44 Å (of which 1 Se is now 3.32 Å away), and lies 1.1 Å off the site, and one S atom has moved 0.8 Å away from the defect's site. At a charge of −2, it has 2 S at 2.31 to 2.68 Å and 1 Zn at 2.45 Å, where Zn had 2 S at 2.33 Å and 2 Se at 2.44 Å (of which 2 Se are now 3.33 to 3.37 Å away), and lies 1.4 Å off the site, and one S atom has moved 1.0 Å away from the defect's site.", "That near the valence-band top, and at so high a charge, (+2/+1) may not lie in the gap at all, given the error of the correction for the cell's size.", "The charge −1 is stable by only 0.10 eV, which is within this method's error, so it may not be stable at all. HSE06 often makes so wide a gap too narrow, by a few tenths of an eV or, in the widest, by over 2 eV, so levels may lie further from one edge or both than is given, and one just inside the true gap may be missed."]}, "run_times": {"this_property": ["Our DFT code, r²SCAN single point (12 atoms, 36 k-points): 7 s on 4 vCPUs (Intel Xeon 6975P-C).", "Our DFT code, HSE06 single point with band energies (12 atoms, 36 k-points, bands at 1 k-point): 80 s on 16 vCPUs (AMD EPYC).", "Our DFT code, r²SCAN single point with band energies (12 atoms, 100 k-points, bands at 4 k-points): 27 s on 4 vCPUs (AMD EPYC).", "Our DFT code, r²SCAN DFPT Γ-point phonons, permittivity and Born charges with their ground state (12 atoms, 4×4×4 k-mesh, further k-points of its own for the field's response): 79 s on 16 vCPUs (AMD EPYC).", "pydefect, finite-size charge corrections, 31 runs: 1 to 3 s each on 4 vCPUs, summing to 62 s.", "Its runs, timed or not, include those on the perfect crystal, and the semilocal search for the defect's structures."]}}